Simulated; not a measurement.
{"formula": "Ni4Pt5Zn", "space_group": "P4/mmm", "property": "magnetocrystalline anisotropy and orbital moments", "method": {"name": "r²SCAN with spin–orbit coupling, in the projected form, by second variation, summed by tetrahedra", "program": "dft", "known_error": "On 20 ferromagnetic metals in our tests, given their measured structures and orders, it had the measured easy direction for 16 and the anisotropy constant within a factor of two for 10, but another order can reverse its sign. r²SCAN has no unique form for spins that can tilt. On 60 random magnets with small cells, in the DFT code but with smearing, older PAW data and coarser k-meshes, the spin–orbit part in its multicollinear form, which we trust less, differed from the projected form's by a median of 21%, and had the other sign for 6. In the projected form, second variation came within 10% of self-consistent runs for 56 of the 58 of those that had both."}, "notes": ["These values belong to the calculated collinear order, which may well not be the real one, and another order would have others.", "With so heavy an element, second variation can be a third off a self-consistent result.", "The anisotropy is for 0 K, and includes the dipolar energy. We haven't tested the orbital moments against measurements.", "An element's sites are numbered as they come in the structure.", "The remaining notes are on the crystal's structure and ground state.", "r²SCAN can give a metal moments that are too large, or that the real one lacks, and can choose the wrong order."], "caution": "The crystal's structure or ground state is in some doubt; see the notes after the results.", "values": {"anisotropy_constant_MJ_per_m3": -1.76, "anisotropy_energy_meV_per_magnetic_atom": -0.37, "easy_plane_at_right_angles_to": "c", "direction_is_clear_of_the_k_point_error": true, "field_that_turns_it_out_of_the_plane_T": 9.9, "spin_magnetisation_T": 0.45, "orbital_moments_μB": {"spins along c": {"Ni1": 0.057, "Ni2": 0.053, "Pt1": 0.093, "Pt2": 0.096, "Pt3": 0.041}, "spins along a": {"Ni1": 0.013, "Ni2": 0.027, "Pt1": 0.116, "Pt2": 0.115, "Pt3": 0.049}}}, "structure": {"cell": {"a": 2.737, "c": 17.804}, "sites": [["Ni", "2g", 0, 0, 0.099], ["Ni", "2g", 0, 0, 0.2971], ["Pt", "1c", 0.5, 0.5, 0], ["Pt", "2h", 0.5, 0.5, 0.1983], ["Pt", "2h", 0.5, 0.5, 0.3962], ["Zn", "1b", 0, 0, 0.5]], "relaxed_in": "r²SCAN", "starting_structure": "a calculated one from the Alexandria database"}, "ground_state": {"method": "r²SCAN", "program": "dft", "energy_above_hull_meV_per_atom": 13, "magnetic_order": "ferromagnetic", "kind_of_order_is_decided_in_this_method": false}, "notes_on_the_results": {"notes": ["Spin–orbit coupling is added to the collinear state by second variation. In r²SCAN the spin moments within atomic spheres are Ni1 0.97, Ni2 1.00, Pt1 0.40, Pt2 0.40, Pt3 0.16 μB. The magnetic atoms are taken to be those of Ni1 and Ni2.", "The spins lie in the plane at right angles to c. Along c they cost 0.367 meV per magnetic atom more, so K = −1.76 MJ/m³, to within about 0.12 from the k-points and how they are summed.", "In meV per magnetic atom, the energy along a less that along c is made of −0.362 from spin–orbit coupling in second variation with smearing, +0.000 from removing the smearing and −0.005 from the dipolar fields between the atoms (without a sample's shape). Half the change in each element's spin–orbit energy is Ni +0.640, Pt −1.001, Zn +0.001. That splits what two elements cause together equally between them, and would add up to the first part if second order were exact.", "Orbital moments are means over a site's atoms, projected on orthogonalised (Löwdin) atomic orbitals, in second variation, and positive where parallel to the atom's spin.", "As a magnet it has no easy axis, and so no magnetic hardness.", "The dipolar part is summed over the spin density of the run without spin–orbit coupling. It leaves out each atom's field on itself, taking an atom to be all the points that lie nearest to it.", "In its projected form, r²SCAN sees the spin density only along the direction that is being tested, so a tilt of the spins away from that direction has no exchange field.", "By the DFT code's own check, the state without spin–orbit coupling may be unstable. No lower one was sought, and it could have another anisotropy.", "The finest k-mesh has 10,800 points. The directions' energies are summed on it by tetrahedra, which have no smearing but converge more slowly with the k-mesh. The density, the spin and orbital moments and the elements' shares have a Gaussian smearing of 0.1 eV. The PAW data and the cutoff, of 627 eV, are the defaults of the DFT code.", "The remaining notes are on the crystal's structure and ground state.", "The magnetic order is undecided, since the lowest states are too close to rank with confidence."]}, "run_times": {"this_property": ["r²SCAN single point (10 atoms, 400 k-points, spin-polarised): 43 s on 8 vCPUs (Intel Xeon).", "NumPy and SciPy, dipolar sum over the spin density: 9 s on 8 vCPUs (Intel Xeon).", "r²SCAN single point with force-theorem magnetic anisotropy, continued from the converged state, 2 runs (10 atoms, 400 k-points, spin-polarised): 6.1 min (3,200-point k-mesh for the non-self-consistent bands) and 13 min (10,800-point k-mesh for the non-self-consistent bands) on 8 vCPUs (Intel Xeon).", "Together these used 2.7 vCPU-hours."]}}